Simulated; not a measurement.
{"formula": "Ra2CeUO6", "space_group": "Fm-3m", "property": "magnetic ordering temperature, exchange couplings and magnons", "method": {"name": "r²SCAN+U (U = 1 eV on Ce and 1 eV on uranium) fit to collinear orders' energies, with a classical Monte Carlo", "program": "The DFT code and UppASD 6.0.2", "known_error": "Our tests had too few crystals with such spins to give its error."}, "notes": ["Because of the f moments of Ce and U, none of the figures below is given as a value.", "The couplings are from the energies of collinear orders, with the relaxed crystal held. 11 runs were made, in cells of up to 20 atoms. The k-meshes have 36 to 64 points.", "The Curie–Weiss temperature is much rougher than an ordering temperature, and can have the wrong sign where couplings compete.", "With the same couplings, quantum spins S would have mean-field and Curie–Weiss temperatures (S + 1)/S times as large as these classical ones.", "With a U the couplings and magnons may still be too strong. Classical spins order too low, which can hide that in the temperature.", "The remaining notes are on the crystal's structure and ground state.", "Nearly all the compounds of Ra from which the hull is built are copies of like elements' compounds, so a missing competing phase is likelier than usual.", "The ground state's moments on uranium are the spins alone, without the orbital moments that spin–orbit coupling brings. The real moments on uranium, and their order, may be quite different, or they may vanish.", "In our tests on UO₂, CeO₂ and CeF₃, the gap in r²SCAN+U was about 1 to 3 eV too narrow (against the measured gaps in Chen and Kaltsoyannis, J. Phys. Chem. C 126, 11426, 2022; Lukens et al., Chemical Science, 2023; and Itoh et al., Journal of Luminescence, 2009).", "With spin–orbit coupling a gap in r²SCAN+U is usually too narrow, so it needn't be nearer the real one than the gap without.", "r²SCAN+U can choose the wrong magnetic order, or give one to a crystal that really has none."], "structure": {"cell": {"a": 9.004}, "sites": [["Ra", "8c", 0.25, 0.25, 0.25], ["Ce", "4a", 0, 0, 0], ["U", "4b", 0.5, 0.5, 0.5], ["O", "24e", 0.261, 0, 0]], "relaxed_in": "r²SCAN+U (U = 1 eV on Ce and 1 eV on uranium)", "starting_structure": "a guess, made by putting other elements into another crystal's structure, with its cell estimated from like compounds, by learned potentials and a fit to DFT's volumes"}, "values": {"curie_temperature_K": null}, "ground_state": {"method": "r²SCAN+U", "program": "dft", "energy_above_hull_meV_per_atom": 0, "magnetic_order": "ferrimagnetic"}, "notes_on_the_results": {"notes": ["They are fitted to E = −Σ J e·e over pairs of unit vectors, so a positive J favours parallel spins. There are 6 couplings, out to 9.0 Å, which take in those of longer bonds. The fit misses the energies by 0.00 meV per spin, where those energies span 4.3 meV per spin. The spins are Ce 1.0 and U 1.0 μB, by the orders' net moments. Spin–orbit coupling is left out, and the functional describes the f moments of Ce and U badly, so what follows may be far from the truth.", "The chief couplings in meV, each with the first atom's number of such neighbours and how their spins lie: Ce–U −0.69 (6 at 4.50 Å, opposed), −0.02 (8 at 7.80 Å, opposed); Ce–Ce 0.00 (12 at 6.37 Å, parallel), 0.00 (6 at 9.00 Å, parallel); U–U 0.00 (12 at 6.37 Å, parallel), −0.09 (6 at 9.00 Å, parallel).", "All of one atom's couplings add up to: Ce +4.31, U +3.79 meV. In such a sum each counts as positive where it favours this order. In the model, parallel spins lie 4.3 meV per spin above this order, with the structure held.", "In the model this order is stable against every small turn, so no spiral, canting or other order lies lower.", "In a classical Monte Carlo (UppASD) it orders at 11 K, against 16 K in mean field. The Curie–Weiss temperature is −18 K for these classical spins.", "Magnons, by UppASD's linear spin-wave theory without anisotropy: their band is 8.7 meV wide, and long waves travel at 3.1 km/s."]}, "run_times": {"this_property": ["r²SCAN+U single point, 11 runs (spin-polarised): from 24 s (10 atoms, 4×4×4 k-mesh) to 2.6 min (20 atoms, 36 k-points) on 4 vCPUs (Intel Xeon), summing to 16 min.", "UppASD, classical Heisenberg Monte Carlo temperature scan with the model's ground state and spin waves (2 spins and 32 couplings per cell, supercells of some thousands of spins): 30 s on 16 vCPUs (AMD EPYC).", "Together these used 73 vCPU-minutes."]}}